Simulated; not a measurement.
{"formula": "Na3LiTh2S6", "space_group": "C2/m", "property": "band gap", "method": {"name": "HSE06, without phonons or spin–orbit coupling, but for the values that name the coupling", "program": "dft", "known_error": "In our tests on 150 semiconductors to which it gave 1 to 4 eV, HSE06 missed the measured gap by 0.3 eV on average, and was up to about 1 eV too narrow in ionic ones."}, "notes": ["The change that spin–orbit coupling makes to the gap is from HSE06 made self-consistent with it.", "Coordinates of k are in the reciprocal axes of the conventional cell."], "values": {"band_gap_eV": 3.74, "gap_type": "direct", "valence_top_at": "zone-boundary point k = (0, 1, 0)", "conduction_bottom_at": "zone-boundary point k = (0, 1, 0)", "least_direct_gap_eV": 3.74, "band_gap_with_spin_orbit_eV": 3.73, "least_direct_gap_with_spin_orbit_eV": 3.73}, "structure": {"cell": {"a": 7.071, "b": 12.23, "c": 7.009, "beta": 109.6}, "sites": [["Na", "2a", 0, 0, 0], ["Na", "4g", 0, 0.3389, 0], ["Li", "2d", 0, 0.5, 0.5], ["Th", "4h", 0, 0.1672, 0.5], ["S", "4i", 0.2355, 0, 0.7327], ["S", "8j", 0.2485, 0.3292, 0.7322]], "relaxed_in": "r²SCAN", "starting_structure": "a calculated one, made by putting other elements into a structure from the Materials Project or the Crystallography Open Database and relaxing it with the learned potential PET-OMat"}, "ground_state": {"method": "r²SCAN", "program": "dft", "energy_above_hull_meV_per_atom": 14, "band_gap_eV": 3.26, "band_gap_with_spin_orbit_eV": 3.21, "magnetic_order": "none"}, "run_times": {"this_property": ["HSE06 single point with band energies, 2 runs (12 atoms): 14 s (18 k-points, bands at 1 k-point) and 17 s (3×3×3 k-mesh, bands at 6 k-points) on 16 vCPUs (Intel Xeon).", "HSE06+SOC single point with band energies (12 atoms, 18 k-points, bands at 1 k-point): 68 s on 16 vCPUs (Intel Xeon).", "Together these used 26 vCPU-minutes."]}}